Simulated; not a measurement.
{"formula": "ScNb2", "space_group": "I4/mmm", "property": "orbital make-up of the electronic states", "method": {"name": "r²SCAN, with Löwdin's projections of the states", "program": "our DFT code", "known_error": "In our tests on 61 crystals, our DFT code and VASP agreed within 0.05 eV on a centre and 1 point on a share nine times in ten, but another choice of orbitals often changes a share by 10 to 60% of itself, and typically moves a centre by 0.1 eV, or by 0.3 for an early metal's d and 0.7 for a metal's p."}, "notes": ["Our DFT code projects the states on free atoms' orbitals, made orthogonal by Löwdin's method, and our own script averages over energy, so counts and shares are approximate.", "A shell's centre is the mean energy of the middle 80% of its filled states, over all its element's atoms, and its marks are the means around their 10% and 90% points. Its count includes its share of the bonds, so a formally empty shell has one too.", "Energies are from the Fermi level, and states are counted down to −17 eV. A shell may have gaps between its marks, so its centre is a mean and needn't be a level. Weight in a distant band can pull a mark far out, and the centre too.", "Densities of states are of both spins, and are converged to about 5%, except beside narrow peaks and in dips. Those at the Fermi level are averaged over about 0.1 eV, so beside a steep edge they take in its tail.", "The rest of the states lies in shells that aren't named, such as most elements' outer s, or in no orbital, as between the atoms. Most metals' empty p shells aren't projected on, so their neighbours' counts and shares take in part of that weight.", "The d shell of Sc is wide enough to take in part of the neighbours' states, so its weight in the filled states and at the Fermi level can be too high."], "values": {"filled_shells": {"Sc 3d": {"electrons_per_atom": 1.7, "centre_eV": -1.37, "lower_mark_eV": -2.8, "upper_mark_eV": -0.2}, "Nb 4d": {"electrons_per_atom": 4.4, "centre_eV": -1.59, "lower_mark_eV": -3.0, "upper_mark_eV": -0.4}}, "states_at_the_fermi_level_per_eV_per_atom": 1.03, "mean_states_per_eV_per_atom_in_ranges_from_the_fermi_level": {"−1.5 to 0 eV": 1.32, "−0.3 to 0 eV": 1.03, "0 to 0.3 eV": 1.16, "0 to 1.5 eV": 0.98}, "shares_at_the_fermi_level_percent": {"Nb 4d": 60, "Sc 3d": 26, "the rest": 14}, "states_at_the_fermi_level_per_eV_per_atom_of_its_element": {"Sc 3d": 0.8, "Nb 4d": 0.93}}, "structure": {"cell": {"a": 3.451, "c": 10.13}, "sites": [["Sc", "2a", 0, 0, 0], ["Nb", "4e", 0, 0, 0.3105]], "relaxed_in": "r²SCAN", "starting_structure": "a calculated one from the Alexandria database"}, "ground_state": {"method": "r²SCAN", "program": "our DFT code", "energy_above_hull_meV_per_atom": 113, "magnetic_order": "none"}, "notes_on_the_results": {"notes": ["Within 1.5 eV of the Fermi level the density of states, per eV and atom and averaged over about 0.1 eV, is highest (1.73) at −1.20 eV. It stays above half of that from −1.78 to +1.03 eV, which reaches beyond those 1.5 eV. Within 1.5 eV of the Fermi level it is lowest (0.56) at +1.25 eV."]}, "run_times": {"this_property": ["Our DFT code, r²SCAN single point with density of states (3 atoms, 11×11×11 k-mesh, 20×20×20 k-mesh for the density of states): 21 s on 4 vCPUs (AMD EPYC)."]}}